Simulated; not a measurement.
{"molecule": "VI4", "what": "How vanadium tetraiodide ionises, takes up an electron and breaks into ions, in the gas", "formula": "I4V", "about": "Each species is calculated as one molecule in vacuum, in its lowest form found. Molecules are chosen to fill series, and some have never been made.", "series": ["The ions of MI4, in the gas", "The ions of VX4, in the gas", "The ions of VCl₄₋ₙIₙ, in the gas", "The ions of VIₙ, in the gas", "Ions by the loss of I from MI4, in the gas", "Ions by the loss of X from VX4, in the gas", "Ions by the loss of I from VIₙ, in the gas"], "method": {"program": "PySCF 2.15.1, with density fitting. Our own code converges most of its orbitals, by direct minimisation, moves the atoms, and does some of its sums in a faster order.", "structures": "Relaxed in ωB97X-D3(BJ) and def2-TZVP (def2-SVP on C and H past 12 atoms), with core potentials beyond Kr, and with diffuse s and p functions for an anion. Differences of its forces gave the harmonic vibrations. Hirshfeld's charges and spins rest on spherical, spin-restricted Hartree–Fock atoms in their ground configurations, with fractional fillings.", "search": "A neutral's shapes, conformers and spins were searched with the learned potential OrbMol-v2, and then with DFT. Each ion was relaxed in its likely spins, first in def2-SVP, from the neutral's structure, from forms that the potential proposed and, with up to 8 atoms, from stretched and bent ones. It's the lowest form that any start reached, even if its bonds changed. Other isomers weren't searched for, and may lie lower.", "energies": "Differences of single points on those structures, with all electrons and scalar relativity (X2C), in x2c-TZVPPall with diffuse s, p and d functions (on H, x2c-TZVPall with a diffuse s). Each electronic state is the lowest found in ωB97X-D3(BJ), and the other methods start from it. Open shells are unrestricted, and so is a singlet where that was found to lower it. The main method is ωB97M-V, whose VV10 term is added after convergence, and B2GP-PLYP is a double hybrid. Each species has the spin that is lowest in ωB97M-V, unless all three other functionals put another lower. PBE0, and r²SCAN more so, tend to spread a hole or an extra electron too widely, which makes such ions too stable. An anion counts only if it holds its electron, in ωB97M-V and at its own structure, since the energy of one that doesn't depends on the basis.", "CCSD(T)": "On BHandHLYP's determinant of the same state, in x2c-QZVPPall with diffuse s to f functions (on H, x2c-TZVPPall with diffuse s and p). The empty orbitals are cut to the natural ones with fillings over about 10⁻⁴, and MP2 adds the rest. The valence is correlated, with the outer core of groups 1 to 12 and the filled d shell of groups 13 and 14. It isn't extrapolated to a complete basis.", "shared_terms": "Every method's value includes the same spin–orbit shift, from two-component X2C with Boettger's screening, in a split-valence basis, with 30% exact and 70% non-collinear Slater exchange, whose spin part is scaled where a transition metal's spin would otherwise change. In tests that scaling itself lowered a state by up to 0.14 eV (2% of an ionisation energy), and which states had it isn't recorded. The shift can also miss much of a degenerate level's lowering, which matters most in small radicals of heavy metals. Adiabatic values and thresholds are for 0 K, with the same unscaled zero-point energies. Vertical ones have none. An affinity is positive where the anion lies below the neutral.", "neutrals_whose_search_was_refined_in_PBE0-D3(BJ)_in_dft": ["VI4", "VI3"]}, "checks_against_measurements": ["On 24 measured vertical ionisation energies of transition metals' compounds (d⁰ and d¹⁰ halides and oxides, metallocenes and two carbonyls), ωB97M-V is off by a mean of 0.22 eV (2.3%), which passes the limit of 5% that was set beforehand, as do its trends. It had no case like this one, so this counts as unchecked.", "On 23 measured adiabatic ionisation energies of transition metals' compounds (small oxides, carbonyls, Cp compounds and three monofluorides), ωB97M-V is off by a mean of 0.22 eV (2.9%), which passes the limit of 5% that was set beforehand, as do its trends. It had no case like this one, so this counts as unchecked.", "On 36 measured adiabatic electron affinities of transition metals' compounds (mostly oxides and carbonyls, with only two halides), ωB97M-V is off by a mean of 0.20 eV (9.8%), which passes the limit of 12% that was set beforehand, as do its trends. It had no case like this one, so this counts as unchecked.", "On 14 measured vertical detachment energies (two thirds of them of metal halides' closed-shell anions), ωB97M-V is off by a mean of 0.13 eV (2.7%), but that is too few to judge. It gave no value for 1 more. Its mean signed error is -2.0%, and its largest is 0.22 eV. Its differences between related molecules are 17% off, and 5 of the 5 that are clearly not zero have the right sign. The other methods' mean errors are PBE0-D3(BJ) 11.1% on 14, r²SCAN-D4 15.0% on 14, B2GP-PLYP-D3(BJ) 5.4% on 14, CCSD(T) 1.2% on 14.", "On 16 measured thresholds of dissociative ionisation (of halomethanes, three hydrides and three carbonyls), ωB97M-V is off by a mean of 0.25 eV (2.1%), which passes the limit of 3% that was set beforehand, as do its trends. It had no case like this one, so this counts as unchecked.", "Vertical affinities and the other thresholds have no check of their own."], "check_of_the_search": "120 of these molecules, of up to 25 atoms, were drawn at random and calculated again from other starts, with twice the search. Of 63 main-group ones, 59 kept their ionisation energies and adiabatic affinity within 0.05 eV (about 0.5% of an ionisation energy), and in 1 a value changed by over 0.2 eV or only one search found the ion. Of 57 with a transition metal, 54 kept their ionisation energies and adiabatic affinity within 0.05 eV (about 0.5% of an ionisation energy), and in none a value changed by over 0.2 eV or only one search found the ion.", "check_in_a_second_code": "Psi4 1.11 repeated ωB97M-V's single points for 56 small molecules drawn at random, from its own first guess and with no search for the electronic state. Of 99 adiabatic ionisation energies and affinities, 88 agree within 0.02 eV (about 0.2% of an ionisation energy, or 1% of an affinity), and 9 differ by over 0.1 eV. In 8 of those Psi4's total energies are the higher, as they would be if it stopped in a higher state. The median difference is 0.3 meV. ", "doubts": ["ωB97X-D3(BJ)'s bonds from iodine to heavy atoms are often 1 to 2% shorter than PBE0-D3(BJ)'s, and probably too short and stiff. We estimate that this lowers every method's vertical affinity and detachment energy by about 0.05 eV for each iodine, and by up to 0.3 eV (10 to 17%) in SnI4.", "Some of these results are doubtful; see the notes after them."], "ionisation": {"vertical_ionisation_energy": {"eV": {"ωB97M-V": 8.58, "PBE0-D3(BJ)": 8.18, "r²SCAN-D4": 7.69, "B2GP-PLYP-D3(BJ)": 6.56, "CCSD(T)": 7.62}, "agreement": "They agree on its sign, and span 2.02 eV (24% of ωB97M-V's).", "of_which_eV": {"spin–orbit": -0.08}}, "adiabatic_ionisation_energy": {"eV": {"ωB97M-V": 8.56, "PBE0-D3(BJ)": 8.22, "r²SCAN-D4": 7.84, "B2GP-PLYP-D3(BJ)": 6.77, "CCSD(T)": 7.78}, "agreement": "They agree on its sign, and span 1.79 eV (21% of ωB97M-V's).", "of_which_eV": {"zero-point": 0.02, "spin–orbit": -0.06}}, "the_ion's_relaxation_from_the_neutral's_structure_in_ωB97M-V_eV": -0.06, "the_orbital_that_is_emptied_in_ωB97M-V": {"percent_on": {"V 3d": 70, "I 5p": 28}, "rms_radius_Å": 1.6, "without_that_electron_it_is_a": "singlet"}}, "attachment": {"vertical_electron_affinity": {"eV": {"ωB97M-V": 4.04, "PBE0-D3(BJ)": 3.65, "r²SCAN-D4": 3.26, "B2GP-PLYP-D3(BJ)": 2.98, "CCSD(T)": 3.35}, "agreement": "They agree on its sign, and span 1.06 eV (26% of ωB97M-V's).", "of_which_eV": {"spin–orbit": -0.06}}, "adiabatic_electron_affinity": {"eV": {"ωB97M-V": 4.5, "PBE0-D3(BJ)": 4.1, "r²SCAN-D4": 3.73, "B2GP-PLYP-D3(BJ)": 3.41, "CCSD(T)": 3.82}, "agreement": "They agree on its sign, and span 1.09 eV (24% of ωB97M-V's).", "of_which_eV": {"zero-point": 0.01, "spin–orbit": -0.05}}, "anion's_vertical_detachment_energy": {"eV": {"ωB97M-V": 4.62, "PBE0-D3(BJ)": 4.16, "r²SCAN-D4": 3.7, "B2GP-PLYP-D3(BJ)": 3.82, "CCSD(T)": 3.89}, "agreement": "They agree on its sign, and span 0.92 eV (20% of ωB97M-V's).", "of_which_eV": {"spin–orbit": -0.09}}, "the_ion's_relaxation_from_the_neutral's_structure_in_ωB97M-V_eV": -0.45, "the_extra_electron's_orbital_in_the_relaxed_anion_in_ωB97M-V": {"percent_on": {"V 3d": 71, "I 5p": 27}, "rms_radius_Å": 1.6, "without_that_electron_it_is_a": "doublet"}}, "breaking": {"a_threshold_is": "The least energy that an electron has to bring, for two parts at rest in their lowest forms. An ion can appear later than that, since no barrier or rate of breaking is calculated, and attachment happens only at the molecule's resonances, which aren't calculated either. A negative threshold means that the step gives out energy. To break a bond into neutrals or an ion pair, an electron usually has to excite the molecule first, which can take several eV more than the energy given. Only the breaks that are listed were calculated, and another, such as one within a ligand or the loss of H2 or HX, may need less.", "breaks": [{"parts": [{"species": "VI3", "name": "vanadium triiodide", "spins": {"VI3": "triplet", "VI3⁺": "doublet", "VI3⁻": "quartet"}, "in_ωB97M-V_eV": {"adiabatic ionisation energy": 8.79, "adiabatic electron affinity": 3.66}}, {"species": "I", "name": "iodine atom", "spins": {"I": "doublet", "I⁺": "triplet", "I⁻": "singlet"}, "in_ωB97M-V_eV": {"adiabatic ionisation energy": 10.32, "adiabatic electron affinity": 2.92}}], "thresholds": [{"bond dissociation energy at 0 K": "VI4 → VI3 + I", "eV": {"ωB97M-V": 1.38, "PBE0-D3(BJ)": 1.79, "r²SCAN-D4": 2.12, "B2GP-PLYP-D3(BJ)": 2.62, "CCSD(T)": 2.01}, "agreement": "They agree on its sign, and span 1.24 eV (90% of ωB97M-V's).", "of_which_eV": {"zero-point": -0.03, "spin–orbit": -0.26}}, {"dissociative ionisation": "e⁻ + VI4 → VI3⁺ + I + 2 e⁻", "eV": {"ωB97M-V": 10.17, "PBE0-D3(BJ)": 10.23, "r²SCAN-D4": 10.17, "B2GP-PLYP-D3(BJ)": 10.36, "CCSD(T)": 10.1}, "agreement": "They agree on its sign, and span 0.26 eV (3% of ωB97M-V's).", "of_which_eV": {"zero-point": -0.02, "spin–orbit": -0.34}, "dissociation_energy_of_VI4⁺_into_these_in_ωB97M-V_eV": 1.61}, {"dissociative ionisation": "e⁻ + VI4 → VI3 + I⁺ + 2 e⁻", "eV": {"ωB97M-V": 11.7, "PBE0-D3(BJ)": 12.15, "r²SCAN-D4": 12.5, "B2GP-PLYP-D3(BJ)": 12.88, "CCSD(T)": 12.27}, "agreement": "They agree on its sign, and span 1.18 eV (10% of ωB97M-V's).", "of_which_eV": {"zero-point": -0.03, "spin–orbit": -0.47}, "dissociation_energy_of_VI4⁺_into_these_in_ωB97M-V_eV": 3.14}, {"dissociative attachment": "e⁻ + VI4 → VI3⁻ + I", "eV": {"ωB97M-V": -2.28, "PBE0-D3(BJ)": -1.57, "r²SCAN-D4": -0.97, "B2GP-PLYP-D3(BJ)": -0.73, "CCSD(T)": -1.28}, "agreement": "They agree on its sign, and span 1.55 eV (68% of ωB97M-V's).", "of_which_eV": {"zero-point": -0.04, "spin–orbit": -0.22}, "dissociation_energy_of_VI4⁻_into_these_in_ωB97M-V_eV": 2.22}, {"dissociative attachment": "e⁻ + VI4 → VI3 + I⁻", "eV": {"ωB97M-V": -1.54, "PBE0-D3(BJ)": -1.18, "r²SCAN-D4": -0.88, "B2GP-PLYP-D3(BJ)": -0.3, "CCSD(T)": -0.93}, "agreement": "They agree on its sign, and span 1.24 eV (81% of ωB97M-V's).", "of_which_eV": {"zero-point": -0.03, "spin–orbit": 0.04}, "dissociation_energy_of_VI4⁻_into_these_in_ωB97M-V_eV": 2.96}, {"ion pair": "e⁻ + VI4 → VI3⁺ + I⁻ + e⁻", "eV": {"ωB97M-V": 7.25, "PBE0-D3(BJ)": 7.26, "r²SCAN-D4": 7.17, "B2GP-PLYP-D3(BJ)": 7.45, "CCSD(T)": 7.16}, "agreement": "They agree on its sign, and span 0.29 eV (4% of ωB97M-V's).", "of_which_eV": {"zero-point": -0.02, "spin–orbit": -0.03}}]}], "notes": ["In ωB97M-V the lowest dissociative ionisation here is e⁻ + VI4 → VI3⁺ + I + 2 e⁻, at 10.17 eV. It's the lowest in the other methods too.", "In ωB97M-V the lowest dissociative attachment here is e⁻ + VI4 → VI3⁻ + I, at -2.28 eV. It's the lowest in the other methods too."]}, "structures": [{"species": "VI4", "spin": "doublet", "⟨S²⟩_in_ωB97M-V": 0.79, "in_ωB97X-D3(BJ)": {"parts": [{"part": "V", "count": 1, "Hirshfeld_charge_e": 0.11, "Hirshfeld_spin": 1.07}, {"part": "I", "count": 4, "distances_Å": {"V–I": 2.451}, "Hirshfeld_charge_e": -0.03, "Hirshfeld_spin": -0.02}], "angles_degrees": {"I–V–I": [108, 110]}, "zero_point_energy_eV": 0.093, "harmonic_wavenumbers_cm⁻¹": "41 54 57 58 68 179 340 340 364", "atoms_Å": "V 0.000 0.000 0.000; I 0.486 -2.226 -0.903; I -2.394 0.221 0.476; I 0.693 1.657 -1.667; I 1.219 0.347 2.097"}}, {"species": "VI4⁺", "spin": "singlet", "spins_relaxed": ["singlet", "triplet"], "electronic_energies_of_other_low_spins_over_this_one_eV": {"triplet": {"ωB97M-V": 0.36, "PBE0-D3(BJ)": 0.55, "r²SCAN-D4": 0.94, "B2GP-PLYP-D3(BJ)": 1.98}}, "starts_relaxed": {"by the learned potential": 40, "by DFT": 16}, "in_ωB97X-D3(BJ)": {"parts": [{"part": "V", "count": 1, "Hirshfeld_charge_e": 0.13}, {"part": "I", "count": 4, "distances_Å": {"V–I": 2.38}, "Hirshfeld_charge_e": 0.22}], "angles_degrees": {"I–V–I": [109]}, "zero_point_energy_eV": 0.108, "harmonic_wavenumbers_cm⁻¹": "64 65 79 80 80 202 392 393 393", "atoms_Å": "V 0.000 0.000 0.000; I 1.427 -0.467 -1.847; I 1.052 1.581 1.435; I -0.422 -2.008 1.205; I -2.057 0.895 -0.794"}}, {"species": "VI4⁻", "spin": "triplet", "⟨S²⟩_in_ωB97M-V": 2.03, "spins_relaxed": ["singlet", "triplet"], "starts_relaxed": {"by the learned potential": 24, "by DFT": 15}, "in_ωB97X-D3(BJ)": {"parts": [{"part": "V", "count": 1, "Hirshfeld_charge_e": 0.08, "Hirshfeld_spin": 1.9}, {"part": "I", "count": 4, "distances_Å": {"V–I": 2.559}, "Hirshfeld_charge_e": -0.27, "Hirshfeld_spin": 0.03}], "angles_degrees": {"I–V–I": [109, 110]}, "zero_point_energy_eV": 0.08, "harmonic_wavenumbers_cm⁻¹": "39 40 56 56 57 151 299 300 300", "atoms_Å": "V 0.000 0.000 0.000; I -0.031 -2.095 1.470; I -1.704 1.694 0.886; I 2.343 1.031 0.052; I -0.605 -0.629 -2.407"}}], "notes_on_the_results": {"doubts": ["ωB97M-V is 1.00 eV from CCSD(T) for e⁻ + VI4 → VI3⁻ + I (and over 0.35 eV for the adiabatic electron affinity, the vertical electron affinity, the anion's vertical detachment energy, the adiabatic ionisation energy, the vertical ionisation energy and 3 more thresholds), so the main value is unsure.", "CCSD(T) is unsure, since its triples move it by 1.64 eV for e⁻ + VI4 → VI3⁻ + I (and over 0.6 eV for the adiabatic ionisation energy, the vertical electron affinity, the adiabatic electron affinity, the anion's vertical detachment energy, the vertical ionisation energy and 3 more thresholds).", "The double hybrid lies 1.13 eV outside the other functionals' range for the vertical ionisation energy (and over 0.6 eV for the adiabatic ionisation energy). Either side may be wrong, as where one determinant describes a species badly.", "The spin–orbit shift, which is only rough for a transition metal's ions, is 0.47 eV for e⁻ + VI4 → VI3 + I⁺ + 2 e⁻ (and over 0.3 eV for 1 more threshold).", "In B2GP-PLYP-D3(BJ), VI3 slid away from the electronic state that it started in.", "In the reference determinant of B2GP-PLYP-D3(BJ), VI3⁺ is a mixture of spins (⟨S²⟩ is 1.02, against 0.75 for a pure doublet), which makes B2GP-PLYP-D3(BJ) less sure.", "In the reference determinant of CCSD(T), VI4 at the anion's structure is a mixture of spins (⟨S²⟩ is 0.93, against 0.75 for a pure doublet), which makes CCSD(T) and B2GP-PLYP-D3(BJ) less sure.", "In r²SCAN-D4, B2GP-PLYP-D3(BJ) and CCSD(T) the adiabatic ionisation energy is above the vertical one, by up to 0.17 eV in electronic energy, which a method's own lowest structures and states couldn't give. These are single points on ωB97X-D3(BJ)'s, so at least one of the two values is poor there."]}, "run_times": ["ωB97X-D3(BJ) relaxations of a neutral species, with its vibrations, and its single points in four functionals and with spin–orbit coupling, and its ions at that structure, its Hartree–Fock orbitals and its dipole in small fields, in PySCF, 2 runs (4 to 5 atoms): 1,466 to 1,636 s each on 8 vCPUs (AMD EPYC).", "CCSD(T) in a quadruple-zeta basis, in PySCF, 12 runs (4 to 5 atoms): 585 to 5,129 s each on 16 vCPUs (AMD EPYC, Intel Xeon).", "search over the ions' shapes, conformers and spins, with the learned potential OrbMol-v2, 2 runs (4 to 5 atoms): 24 to 28 s each on 4 vCPUs (AMD EPYC).", "ωB97X-D3(BJ) relaxations of a cation, with its vibrations, and its single points in four functionals and with spin–orbit coupling, in PySCF, 2 runs (4 to 5 atoms): 1,580 to 2,173 s each on 8 vCPUs (AMD EPYC).", "ωB97X-D3(BJ) relaxations of an anion, with its vibrations, and its single points in four functionals and with spin–orbit coupling, in PySCF, 2 runs (4 to 5 atoms): 1,422 to 1,981 s each on 8 vCPUs (AMD EPYC, Intel Xeon).", "ωB97X-D3(BJ) relaxations of a neutral species, with its vibrations, and its single points in four functionals and with spin–orbit coupling, and its ions at that structure, its Hartree–Fock orbitals and its dipole in small fields, in PySCF (1 atoms): 43 s on 4 vCPUs (AMD EPYC).", "CCSD(T) in a quadruple-zeta basis, in PySCF, 3 runs (1 atoms): 11 to 45 s each on 4 vCPUs (AMD EPYC).", "ωB97X-D3(BJ) relaxations of a cation, with its vibrations, and its single points in four functionals and with spin–orbit coupling, in PySCF (1 atoms): 61 s on 4 vCPUs (AMD EPYC).", "ωB97X-D3(BJ) relaxations of an anion, with its vibrations, and its single points in four functionals and with spin–orbit coupling, in PySCF (1 atoms): 39 s on 4 vCPUs (AMD EPYC)."]}